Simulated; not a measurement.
{"formula": "Ca2MgAsP", "space_group": "Cmc2_1", "property": "Seebeck coefficient against doping and temperature", "of": {"carriers": "holes"}, "method": {"name": "Boltzmann equation at a constant relaxation time, on HSE06's bands with spin–orbit coupling, as our own script fitted them to its levels and r²SCAN's", "program": "The DFT code and BoltzTraP2 26.3.1", "known_error": "In our only tests with gaps over 1 eV in r²SCAN, on three oxides and TiCoSb, whose gaps reach 2.2 eV, it fell short of all 14 measured coefficients, typically by a third."}, "notes": ["BoltzTraP2 interpolated the bands from 194 k-points that symmetry leaves distinct, and misses further points near the edges by about 3 meV.", "Each mass is that of one parabolic band with as many holes and the same conductivity or Seebeck coefficient.", "The values without an axis are for grains of all orientations side by side.", "While one sign of carrier conducts, the coefficient depends on how the relaxation time changes with energy, and not on its length. The second set of values has scattering in proportion to the density of states, which in doped crystals missed measurements by more, nearly always falling short, and sometimes had the wrong sign.", "Doping only moves the Fermi level in the static crystal's bands, which is crude at 10²¹ per cm³. Phonon drag and polarons are left out, and whether the crystal can be so doped or so heated isn't calculated.", "The remaining notes are on the crystal's structure and ground state.", "The gap in r²SCAN is typically 20 to 30% too narrow, by our tests."], "caution": "Some of these results are doubtful; see the notes after them.", "values": {"net_doping_per_cm3": [1e+18, 1e+19, 1e+20, 1e+21], "seebeck_coefficient_microvolt_per_K": {"300 K": [519, 325, 156, 58], "600 K": [638, 441, 252, 109], "900 K": [708, 510, 316, 149]}, "seebeck_coefficient_with_scattering_by_density_of_states_microvolt_per_K": {"300 K": [439, 247, 90, 19], "600 K": [548, 351, 167, 46], "900 K": [616, 418, 227, 78]}, "seebeck_coefficient_by_axis_microvolt_per_K": {"a": {"300 K": [519, 325, 158, 59], "600 K": [642, 445, 257, 114], "900 K": [715, 517, 324, 157]}, "b": {"300 K": [529, 333, 155, 60], "600 K": [638, 440, 251, 112], "900 K": [709, 511, 318, 153]}, "c": {"300 K": [510, 316, 153, 54], "600 K": [632, 435, 247, 96], "900 K": [694, 496, 302, 126]}}, "conductivity_over_relaxation_time_1e18_per_ohm_m_s": {"300 K": [0.029, 0.29, 2.8, 22], "600 K": [0.026, 0.26, 2.5, 21], "900 K": [0.023, 0.23, 2.2, 20]}, "conductivity_over_relaxation_time_by_axis_1e18_per_ohm_m_s": {"a": {"300 K": [0.038, 0.38, 3.7, 30], "600 K": [0.034, 0.34, 3.3, 29], "900 K": [0.031, 0.31, 3.0, 28]}, "b": {"300 K": [0.025, 0.25, 2.5, 18], "600 K": [0.023, 0.23, 2.2, 18], "900 K": [0.02, 0.2, 2.0, 17]}, "c": {"300 K": [0.025, 0.24, 2.3, 18], "600 K": [0.021, 0.21, 2.0, 16], "900 K": [0.018, 0.17, 1.7, 14]}}, "fermi_level_below_the_valence_band_top_eV": {"300 K": [-0.09, -0.03, 0.06, 0.22], "600 K": [-0.24, -0.12, 0.01, 0.2], "900 K": [-0.43, -0.25, -0.06, 0.17]}, "conductivity_mass_in_electron_masses": {"300 K": [0.96, 0.97, 1.0, 1.3], "600 K": [1.1, 1.1, 1.1, 1.4], "900 K": [1.2, 1.2, 1.3, 1.4]}, "seebeck_mass_in_electron_masses": {"300 K": [1.2, 1.2, 1.4, 2.0], "600 K": [1.5, 1.5, 1.6, 2.0], "900 K": [1.8, 1.8, 1.8, 2.0]}, "highest_power_factor_over_relaxation_time_1e10_W_per_m_K2_s": {"300 K": 7.4, "600 K": 25, "900 K": 43}, "doping_at_that_power_factor_per_cm3": {"300 K": 8e+20, "600 K": 1e+21, "900 K": 1e+21}, "seebeck_coefficient_at_that_power_factor_microvolt_per_K": {"300 K": 64, "600 K": 111, "900 K": 149}, "with_a_coefficient_of_at_least_100_microvolt_per_K": {"highest_power_factor_over_relaxation_time_1e10_W_per_m_K2_s": {"300 K": 7.4}, "doping_at_that_power_factor_per_cm3": {"300 K": 3e+20}, "seebeck_coefficient_at_that_power_factor_microvolt_per_K": {"300 K": 103}}, "gap_of_these_bands_eV": 1.97}, "structure": {"cell": {"a": 4.219, "b": 15.943, "c": 7.286}, "sites": [["Ca", "4a", 0, 0.0388, 0], ["Ca", "4a", 0, 0.2051, 0.35], ["Mg", "4a", 0, 0.4016, 0.1576], ["As", "4a", 0, 0.4375, 0.7951], ["P", "4a", 0, 0.1755, 0.7465]], "relaxed_in": "r²SCAN", "starting_structure": "a calculated one from the Open Quantum Materials Database"}, "ground_state": {"method": "r²SCAN", "program": "dft", "energy_above_hull_meV_per_atom": 0, "magnetic_order": "none"}, "notes_on_the_results": {"notes": ["The bands are r²SCAN's, corrected by a fit to HSE06's own levels at 54 k-points. Near the edges the fit misses a point that is left out of it by about 6 meV, on average.", "The bands have a gap of 1.97 eV, against a gap of 1.65 eV in r²SCAN with spin–orbit coupling.", "Within 0.3 eV of their top, the valence bands have maxima at Γ (one valley), at Γ (one valley, 0.06 eV lower), at a point near k = (0.03, 0.01, 0) (2 valleys, in one spin–orbit branch, 0.19 eV lower), at Γ (one valley, in one spin–orbit branch, 0.21 eV lower) and further off at other points. Here k is in the reciprocal axes of the conventional cell. Valleys with a barrier of under 15 meV between them count as one. Where the coupling parts the spins, a valley that is named for a point may lie beside it.", "The highest power factor is sought among the dopings of 10¹⁷ to 10²¹ per cm³ that give the coefficient the carriers' own sign, and leave the Fermi level within 0.5 eV of the gap. At 900 K it is still rising at one of those limits. At 300 K its coefficient is under 100 μV/K in size, so the carriers' own conduction of heat would leave a poor thermoelectric."]}, "run_times": {"this_property": ["r²SCAN+SOC single point with band energies, 5 runs (10 atoms, 48 k-points): from 11 s (bands at 4 k-points) to 47 s (bands at 98 k-points) on 16 vCPUs (AMD EPYC), summing to 2.3 min.", "Gaussian-process model of a hybrid's correction to the bands, 4 runs: 2 to 4 s each on 4 vCPUs (AMD EPYC), summing to 11 s.", "HSE06+SOC single point with band energies, 3 runs (10 atoms, 36 k-points, light settings): from 2.3 min (bands at 12 k-points) to 3.6 min (bands at 18 k-points) on 16 vCPUs (AMD EPYC), summing to 8.2 min.", "BoltzTraP2, band interpolation and Boltzmann transport (10 atoms, 20 bands, 194 irreducible k-points): 7 s on 4 vCPUs (AMD EPYC).", "BoltzTraP2, band interpolation and search for valleys (10 atoms, 20 bands, 194 irreducible k-points): 3 s on 4 vCPUs (AMD EPYC).", "Together these used 2.8 vCPU-hours."]}}